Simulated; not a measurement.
{"formula": "RbNaSeO4", "space_group": "P6_3", "property": "band gap", "method": {"name": "HSE06, without phonons or spin–orbit coupling, but for the values that name the coupling", "program": "dft", "known_error": "In our tests on crystals other than halides to which it gave 4 to 6 eV, HSE06 missed 14 measured band gaps by 0.4 eV on average, nearly always too narrow, and 28 edges of absorption by as much, either way."}, "notes": ["HSE06's band edges were sought on its k-mesh, at points where the ground state's bands lie at or near their edges, and where its own levels pointed to a narrower gap. So a place that symmetry doesn't fix is usually taken from those bands, and is only rough.", "Coordinates of k are in the reciprocal axes of the conventional cell."], "structure": {"cell": {"a": 5.657, "c": 9.522}, "sites": [["Rb", "2a", 0, 0, 0], ["Na", "2b", "1/3", "2/3", 0.201], ["Se", "2b", "1/3", "2/3", 0.7982], ["O", "2b", "1/3", "2/3", 0.9708], ["O", "6c", 0.081, 0.709, 0.7429]], "relaxed_in": "r²SCAN", "starting_structure": "a calculated one, made by putting other elements into a structure from the Materials Project or the Crystallography Open Database and relaxing it with the learned potential PET-OMat"}, "values": {"band_gap_eV": 5.76, "gap_type": "indirect", "valence_top_at": "A", "conduction_bottom_at": "Γ", "least_direct_gap_eV": 5.83, "least_direct_gap_at": "near k = (0, 0, 0.04)", "band_gap_with_spin_orbit_eV": 5.76}, "ground_state": {"method": "r²SCAN", "program": "dft", "energy_above_hull_meV_per_atom": 27, "band_gap_eV": 4.55, "magnetic_order": "none"}, "notes_on_the_results": {"notes": ["Spin–orbit coupling doesn't change the gap in r²SCAN on this structure, and so is taken not to change HSE06's."]}, "run_times": {"this_property": ["HSE06 single point with band energies (14 atoms, 32 k-points, bands at 3 k-points): 24 s on 16 vCPUs (Intel Xeon).", "r²SCAN+SOC single point with band energies (14 atoms, 48 k-points, with a search for the band edges over many further k-points): 33 s on 16 vCPUs (Intel Xeon).", "Together these used 15 vCPU-minutes.", "Of these, the runs added for a study of the band edges with spin–orbit coupling (methods run: r²SCAN+SOC) used 8.8 vCPU-minutes.", "A calculation may also rest on runs that weren't added for it."]}}